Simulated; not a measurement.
{"formula": "TiSe2", "space_group": "P-3m1", "property": "the elastic constants, and the bulk, shear and Young's moduli", "method": {"name": "small strains, starting from the crystal as relaxed in revTPSS", "program": "VASP 6.6.1", "run_in": "revTPSS", "as_run": ["VASP strained the relaxed crystal, in revTPSS."], "by_quantity": ["bulk modulus: revTPSS, Hill's mean"], "in_general": "The cell is strained slightly along each independent direction, its atoms are relaxed, and the elastic constants are read from the stresses, in the ground state's own method and magnetic order. The moduli are Hill's means for a dense polycrystal at 0 K. They say how a perfect crystal gives at first, and nothing of when it yields or breaks. Our DFT code, VASP or ABINIT gives the forces and stresses, and our own scripts fit the constants to them. Outside our DFT code they also relax the atoms, and they correct VASP's stress for its cutoff."}, "notes": ["VASP strained the relaxed crystal, in revTPSS."], "caution": "Some of these results are doubtful; see the notes after them.", "values": {"bulk_modulus_in_GPa": 27, "shear_modulus_in_GPa": 23, "Young's_modulus_in_GPa": 53}, "structure": {"cell": {"a": 3.506, "c": 6.175}, "sites": [["Ti", "1a", 0, 0, 0], ["Se", "2d", "1/3", "2/3", 0.2508]], "relaxed_in": "revTPSS", "starting_structure": "a measured one from the Crystallography Open Database"}, "notes_on_the_results": {"notes": ["Elastic constants in GPa (atoms relaxed under strains of about 2%, x along a and y in the plane of a and b): C₁₁ = 109, C₁₂ = 21.0, C₁₃ = 6.5, C₃₃ = 23.1, C₄₄ = 12.4, C₁₄ = −3.7.", "A polycrystal, by Hill's mean: bulk modulus 26.9 GPa, shear modulus 22.6 GPa, Young's modulus 52.9 GPa, Poisson's ratio 0.17. The crystal is so anisotropic that the mean is only a rough guide, since Reuss's and Voigt's bounds put the bulk modulus between 19.4 and 34.3 GPa and the shear modulus between 17.7 and 27.5 GPa."]}, "run_times": {"this_calculation": ["The learned potential PET-OMat, finite-difference Hessian to precondition DFT's relaxation, 4 runs (3 atoms): 11 to 12 s each on 4 vCPUs (AMD EPYC), summing to 47 s.", "VASP, revTPSS relaxation in a fixed cell for the elastic constants, 4 runs (3 atoms, 5,292 k-points, 3 steps): 7.5 to 20 min each on 32 vCPUs, summing to 49 min.", "Together these used 26 vCPU-hours."]}}